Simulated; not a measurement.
{"step": "Ru(PhEt)(chd)* → Ru(PhEt)* + chd*", "covered_by": "H*, 16 in the cell, or 10.1 a nm²", "abbreviations": {"PhEt": "ethylbenzene, C8H10", "chd": "1,3-cyclohexadiene, C6H8"}, "face": "Ru(0001)", "about": "Part of a network of reactions for the thermal atomic layer deposition of Ru on itself. The slab was cut from the crystal at rev-vdW-DF2's lattice (a = 2.711, c = 4.276 Å), and is 6.4 Å thick, with its lowest 50% of atoms held. In rev-vdW-DF2's tests of this slab with Cl, CO and an adatom, a finer k-mesh than the energies' moved an energy of adsorption by up to 0.01 eV (0.5%), a wider cell (where the site was the same) by 0.01 eV (0.6%), and more held layers by 0.07 eV (3.3%), where the percentages are of those energies' mean size.", "method": "Plane-wave PAW DFT in our DFT code. rev-vdW-DF2 made the structures and vibrations, from starts that learned potentials proposed, and r²SCAN+rVV10, optB88-vdW and RPBE are single points on those structures. optB88-vdW is close kin to rev-vdW-DF2, so their agreement shows little. RPBE has no dispersion, so it binds large fragments too weakly, to the slab and to each other. A star marks what is adsorbed. Energies are electronic, with no zero-point energy unless they say so. PET-MAD ran with D3 dispersion. The slab is Ru100, with its lowest 50 atoms held, in a cell of 1.59 nm² by 27.5 Å, with a dipole correction. Its k-mesh is 2×2 shifted for structures and 3×3 shifted for energies, which are extrapolated from a Gaussian smearing of 0.2 eV. Each energy had a search for lower electronic states. rev-vdW-DF2's also tested for a magnet, and the other methods have spin only where it found one. In a bond or a structure the slab's atoms are marked (s) and the layer's (l), and z is from the slab's highest atom under the layer alone. Atoms count as bonded within 1.22 times the sum of their covalent radii plus 0.1 Å, and hollows of different stacking aren't told apart. Wavenumbers are with the slab held still, so by the reduced mass the stretch of a bond to one of its atoms is too low, by up to about half where that atom is much the lighter. The layer is held still too, so the stretch of a heavy atom's bond to one of its light atoms can be several times too low. The layer's copies are spectators, and whatever the equation names is added to them. Every structure has that same count, which stay whole on the slab but are arranged anew, and its energy is taken against the layer alone, as its own search arranged it, which needn't be the lowest way. What is added can squeeze the spectators into the rest of a small cell, which can cost more than on a wide face at this coverage. Only a metal atom that is added, bare or in a complex, may bond to spectators, and not if one of its ligands is their like. Any other bond to one counts as another species, and so as another step. Whether such a layer would form, or last at a process's temperature, isn't tested here. Each reactant and product is at its lowest found, in a cell of its own with the whole layer. But Ru(PhEt)(chd)* was sought by landing the free molecule, so a lower form may lie behind a barrier. A path may pass through such a form, and the values still count from the given one.", "the_layer_alone_in_rev-vdW-DF2": {"copies_by_their_bonds": {"H to 3 Ru": 16}}, "search": "The learned potential PET-MAD began 64 scans, tried tops in 64 further arrangements of the spectators, and refined the lowest. DFT tried 2 of its lowest paths, and a lower one may exist. Moves between sites, of the spectators too, are taken to be faster than the step.", "known_errors": ["Against 15 barriers of small molecules on Ru, Rh, Ir and NiAl, derived from measurements (three are those of functionals that match molecular beams, one of them RPBE), the mean absolute error was 0.41 eV (46% of the mean size) in rev-vdW-DF2, 0.50 (55%) in r²SCAN+rVV10, 0.35 (39%) in optB88-vdW and 0.16 (18%) in RPBE. On average rev-vdW-DF2 put the 7 from the gas 0.56 eV (77%) too low, the 5 splittings on the surface 0.29 eV (31%) too low and the 3 recombinations 0.28 eV (22%) too high. In rev-vdW-DF2, 29 differences between them of over 0.2 eV (0.87 on average) were 58% off, and 86% had the right sign. So rev-vdW-DF2 missed our pass mark (0.2 eV and 25%, with differences under 50% off and 85% right in sign). RPBE met it. Trends between faces are barely tested. No measured case had a halogen, a precursor or a large ligand, or was on Mo or a silicide.", "In all 26 whole reactions that were checked against tabulated enthalpies (of metal halides, carbonyls and RuO₄), all four methods put the way from the gaseous precursor to the film too far uphill, by a mean 1.6 to 1.9 eV a molecule (47% to 57% of the mean size). Their spread doesn't show this error, and how it's shared among the steps is unknown.", "That check is of clean faces. Among spectators only two values were checked, water's binding among O on Ru and CO's barrier to burning among O on Rh (with 0.44 of a layer, against the measured 0.5), and the mean absolute error was 0.18 eV (20% of the mean size) in rev-vdW-DF2, 0.33 (37%) in r²SCAN+rVV10, 0.18 (21%) in optB88-vdW and 0.27 (30%) in RPBE. These are too few for a pass.", "A lower arrangement may exist. A fragment that is no step's reactant has seldom had such a start.", "Of 161 random states and tops on covered faces, a search twice as long from another seed found one lower by over 0.1 eV for 29 (18%), by 1.12 eV at most, and only a higher one for 25. It found one for 1 of the 2 that had none.", "In 14 random cases with no spin in the narrower cells, VASP's r²SCAN+rVV10 gave the saddles' heights over their two ends within 0.008 eV of this program's on average (1.0% of their mean size), and 0.04 eV at worst."], "outcome": "On the lowest proposed path DFT couldn't converge this step's saddle, so the barrier is only an estimate, which may be too high or too low. The top is no stationary point: DFT relaxed it with its reacting coordinates held where PET-MAD's path was highest, and with springs on any other bond within the adsorbate that was about to part. Its distances from the slab were held too, as a first relaxation slid away from that point or was otherwise unsound. ", "in_rev-vdW-DF2": {"apart": {"Ru(PhEt)(chd)*": "C to 1 Ru (×4)"}, "at_the_top": {"bonds_to_the_slab_Å": {"C10–Ru(s)": [2.15], "C12–Ru(s)": [2.31, 2.5], "C14–Ru(s)": [2.46], "C18–Ru(s)": [2.38]}, "own_bonds_Å": {"C2–C6": 1.52, "Ru1–C9": 2.06, "C6–C9": 1.5, "C9–C10": 1.48, "C10–C12": 1.47, "Ru1–C14": 2.13, "C12–C14": 1.49, "Ru1–C16": 2.03, "C14–C16": 1.47, "Ru1–C18": 2.13, "C9–C18": 1.48, "C16–C18": 1.48, "C20–C22": 1.46, "C22–C24": 1.35, "C24–C26": 1.5, "C26–C29": 1.53, "C20–C32": 1.35, "C29–C32": 1.5}, "bader_charge_e": -0.12, "bader_charges_e": {"Ru1": 0.38, "C2": 0.03, "C6": 0.04, "C9": -0.06, "C10": -0.12, "C12": -0.18, "C14": -0.17, "C16": -0.14, "C18": -0.19, "C20": -0.03, "C22": -0.04, "C24": -0.05, "C26": 0.05, "C29": 0.05, "C32": -0.04}, "work_function_eV": {"the_layer_alone": 5.28, "with_it": 3.76}, "wavenumbers_cm-1": "59i 38i 25 33 36 41 42 50 67 74 96 101 137 160 214 235 256 288 291 359 377 399 416 452 460 476 514 532 553 557 656 681 728 734 753 772 789 802 827 836 851 861 923 934 939 954 957 960 963 988 1000 1028 1043 1045 1053 1073 1124 1134 1138 1167 1198 1217 1224 1226 1265 1292 1304 1314 1324 1335 1357 1361 1362 1376 1393 1403 1416 1435 1448 1565 1635 2608 2686 2853 2868 2926 2944 2987 2990 2992 3008 3008 3026 3030 3045 3065 3072 3085 3095", "to_the_nearest_spectators_Å": ["H17–H(l) 2.38", "H13–H(l) 2.45", "H17–H(l) 2.55"]}}, "notes": ["The clean face's top is no saddle.", "The two faces' tops are bound in unlike ways, so their difference includes a change of path.", "In RPBE the reactant lies above the free molecule at this structure, so barriers and rates from that state mean little there."], "run_times": ["a search for a fragment's layers with the learned potential PET-MAD (138 atoms): 2,236 s on 16 vCPUs (AMD EPYC).", "anneals by molecular dynamics, and relaxations with a learned potential, and not DFT (116 atoms): 110 s on one shared H100.", "relaxations with a learned potential, and not DFT (116 atoms): 1 s on one shared H100.", "rev-vdW-DF2 relaxation of a slab in our DFT code, 5 runs (116 atoms): 65 to 98 s each on 16 vCPUs (AMD EPYC).", "rev-vdW-DF2 single point on a slab in our DFT code, with a search for lower electronic states, 4 runs (116 to 149 atoms): 39 to 1,907 s each on 16 vCPUs (AMD EPYC).", "a search for a fragment's poses with the learned potential PET-MAD (133 atoms): 677 s on 16 vCPUs (AMD EPYC).", "a search for a step's saddles with the learned potential PET-MAD, 3 runs (133 to 149 atoms): 5,981 to 7,630 s each on 16 vCPUs (AMD EPYC).", "a search for a fragment's poses among spectators with the learned potential PET-MAD (149 atoms): 552 s on 16 vCPUs (AMD EPYC).", "rev-vdW-DF2 search for a saddle and its ends in our DFT code, with the learned potential PET-MAD choosing the steps (149 atoms): 4,277 s on 16 vCPUs (AMD EPYC).", "r²SCAN+rVV10 single point on a slab in our DFT code, with a search for lower electronic states, 2 runs (116 to 149 atoms): 326 to 659 s each on 16 vCPUs (AMD EPYC).", "optB88-vdW single point on a slab in our DFT code, with a search for lower electronic states, 2 runs (116 to 149 atoms): 128 to 212 s each on 16 vCPUs (AMD EPYC).", "RPBE single point on a slab in our DFT code, with a search for lower electronic states, 2 runs (116 to 149 atoms): 71 to 160 s each on 16 vCPUs (AMD EPYC).", "rev-vdW-DF2 relaxation of a held top in our DFT code, with the learned potential PET-MAD choosing the steps (149 atoms): 297 s on 16 vCPUs (AMD EPYC).", "rev-vdW-DF2 force constants of an adsorbate by finite differences in our DFT code, 6 runs (149 atoms): 1,856 to 2,464 s each on 16 vCPUs (AMD EPYC)."]}